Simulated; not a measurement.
{"formula": "AgSbF6", "space_group": "Fm-3m", "property": "electric field gradients and quadrupole couplings", "method": {"name": "r²SCAN", "program": "dft", "known_error": "In our tests on 74 crystals, 83 quadrupole couplings of various elements lay typically 10% from the measured ones, and within 25% four times in five, though small ones can be far off."}, "notes": ["The gradients are for atoms at rest. Vzz is the tensor's principal value of largest size.", "Spin–orbit coupling is left out, which can move the gradients at and beside Sb. In our tests it moved some heavy elements' by next to nothing, and Bi's in Bi₂Se₃ by over half.", "The remaining notes are on the crystal's structure and ground state.", "r²SCAN puts Cu's and Ag's filled d levels too high, so such a compound's gap is typically 1 to 2 eV too narrow, and can close."], "caution": "The crystal's structure or ground state is in some doubt; see the notes after the results.", "structure": {"cell": {"a": 8.64}, "sites": [["Ag", "4a", 0, 0, 0], ["Sb", "4b", 0.5, 0.5, 0.5], ["F", "24e", 0.2802, 0, 0]], "relaxed_in": "r²SCAN", "starting_structure": "a calculated one from the Open Quantum Materials Database"}, "values": {"sites": {"Ag": {"Vzz_1e21_V_per_m2": 0.0}, "Sb": {"Vzz_1e21_V_per_m2": 0.0}, "F": {"Vzz_1e21_V_per_m2": 17.2, "asymmetry": 0.0, "Vzz_axis": "along ⟨100⟩ (towards a neighbouring Sb)"}}}, "ground_state": {"method": "r²SCAN", "program": "dft", "energy_above_hull_meV_per_atom": 19, "magnetic_order": "none"}, "notes_on_the_results": {"notes": ["Among the atoms of F, Vzz lies along 3 different directions.", "By Löwdin's projections, F's p orbital along the axis of Vzz holds 1.73 electrons, and the two across it 1.96 each on average. These counts move charge from anions to cations, so they compare only between sites with like neighbours, and to about 0.03 electron. In our tests such counts followed large changes of a gradient, but not always those of about 10%.", "The remaining notes are on the crystal's structure and ground state.", "The crystal lies 19 meV per atom above another structure of this formula, a measured one (COD 1509330) in space group Ia-3."]}, "run_times": {"this_property": ["r²SCAN single point with electric field gradients (8 atoms, 6×6×6 k-mesh): 4 s on 4 vCPUs (AMD EPYC).", "r²SCAN single point (8 atoms, 6×6×6 k-mesh): 5 s on 4 vCPUs (AMD EPYC).", "Together these used 36 vCPU-seconds."]}}